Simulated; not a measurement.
{"formula": "SbAsO3", "space_group": "P2_1/c", "property": "point defect", "of": {"defect": "Sn on Sb's site"}, "method": {"name": "HSE06 supercell at one k-point, with the atoms held where r²SCAN+rVV10 left them after a search in PBEsol, and corrected for its size", "program": "VASP 6.6.1, with our DFT code for the band gap and the permittivities, and pydefect 0.10.1 for the correction", "known_error": "Twenty donors' levels were 0.13 eV from measured ones on average, but the eight deeper than 0.1 eV were 0.3 off and the worst 1.2."}, "notes": ["Charges from +1 to −1 were calculated, in a supercell of 80 atoms whose images lie 10.2 Å apart. There, at one mean-value k-point, away from Γ, VASP relaxed eight defect structures with PBEsol, and then, with r²SCAN+rVV10, the best at each charge that the defect held. A relaxation stops, often at its first step in the second functional, once it is predicted to gain under 4 meV more in the first or 8 meV in the second, and that gain is counted. One that runs out of steps may have up to 50 meV left. The size correction (after Kumagai and Oba) uses a static permittivity of 7.3 to 11.3 by axis.", "Only the nearest neighbours are listed, so longer bonds may be left out.", "The remaining notes are on the crystal's structure and ground state.", "The gap in r²SCAN+rVV10 is typically 20 to 30% too narrow, by our tests."], "caution": "Some of these results are doubtful; see the notes after them.", "values": {"host_band_gap_eV": 4.5, "stable_charges": [1, 0, -1], "transition_levels": [{"charges": "+1/0", "above_valence_band_eV": 1.21, "below_conduction_band_eV": 3.29}, {"charges": "0/-1", "above_valence_band_eV": 1.67, "below_conduction_band_eV": 2.83}]}, "structure": {"cell": {"a": 4.553, "b": 13, "c": 6.735, "beta": 127.26}, "sites": [["Sb", "4e", 0.1846, 0.1444, 0.1772], ["As", "4e", 0.2801, 0.094, 0.7442], ["O", "4e", 0.0162, 0.5935, 0.6658], ["O", "4e", 0.1369, 0.2102, 0.5687], ["O", "4e", 0.3452, 0.6396, 0.4526]], "relaxed_in": "r²SCAN+rVV10", "starting_structure": "a measured one from the Crystallography Open Database"}, "ground_state": {"method": "r²SCAN+rVV10", "program": "our DFT code", "energy_above_hull_meV_per_atom": 0, "magnetic_order": "none"}, "notes_on_the_results": {"notes": ["VASP then ran HSE06 on three of the defect's structures and on the perfect cell, with the atoms held. Those are the states that were stable in r²SCAN or might become so, and the hybrid hasn't tested any other charge. The valence-band top is the perfect cell's highest level, moved by r²SCAN's step from its k-point to the true top, and the gap of 4.5 eV is HSE06's by our DFT code. These values leave out spin–orbit coupling, which narrows the ground state's gap by 0.03 eV.", "As the Fermi level rises through the gap, the defect's charge goes from +1 to 0, then −1. (+1/0) lies 1.21 eV above the valence-band top and 3.29 eV below the conduction-band bottom. (0/−1) lies 1.67 eV above the valence-band top and 2.83 eV below the conduction-band bottom.", "Counting from the valence-band top, the study from r²SCAN+rVV10's energies, in the same gap, has (+1/0) at 1.12 eV; (0/−1) at 1.65 eV.", "At a charge of −1, it has 3 O at 2.13 to 2.19 Å, where Sb had 3 O at 2.00 Å. At a charge of 0, with one unpaired electron and 51% of the atoms' spin on one Sn, it has 3 O at 2.02 to 2.06 Å, where Sb had 3 O at 2.00 Å. At a charge of +1, it has 5 O at 1.98 to 2.23 Å, where Sb had 3 O at 2.00 Å, and lies 0.5 Å off the site, and 2 O atoms have moved 0.7 to 0.8 Å towards the defect's site.", "HSE06 often makes so wide a gap too narrow, by a few tenths of an eV or, in the widest, by over 2 eV, so levels may lie further from one edge or both than is given, and one just inside the true gap may be missed."]}, "run_times": {"this_property": ["Our DFT code, r²SCAN single point (20 atoms, 30 k-points): 13 s on 4 vCPUs (AMD EPYC).", "Our DFT code, r²SCAN single point (20 atoms, 112 k-points): 9 s on 16 vCPUs (AMD EPYC).", "Our DFT code, r²SCAN single point with band energies, 2 runs (20 atoms, 30 k-points): 9 s (bands at 48 k-points) and 10 s (bands at 83 k-points) on 16 vCPUs (AMD EPYC).", "Our DFT code, r²SCAN single point with band energies, 2 runs (20 atoms): 17 s (30 k-points, bands at 20 k-points) and 18 s (72 k-points, bands at 4 k-points) on 4 vCPUs (AMD EPYC).", "Our DFT code, HSE06 single point with band energies (20 atoms, 16 k-points, bands at 3 k-points): 73 s on 16 vCPUs (AMD EPYC).", "Our DFT code, r²SCAN DFPT Γ-point phonons, permittivity and Born charges with their ground state (20 atoms, 30 k-points, further k-points of its own for the field's response): 62 s on 16 vCPUs (AMD EPYC).", "pydefect, finite-size charge corrections, 9 runs: 2 to 3 s each on 4 vCPUs (AMD EPYC), summing to 19 s.", "Its runs, timed or not, include those on the perfect crystal, and the semilocal search for the defect's structures."]}}